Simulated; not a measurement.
{"formula": "Sr2Co2GaC", "space_group": "Immm", "property": "orbital make-up of the electronic states", "method": {"name": "r²SCAN, with Löwdin's projections of the states", "program": "our DFT code", "known_error": "In our tests on 61 crystals, our DFT code and VASP agreed within 0.05 eV on a centre and 1 point on a share nine times in ten, but another choice of orbitals often changes a share by 10 to 60% of itself, and typically moves a centre by 0.1 eV, or by 0.3 for an early metal's d and 0.7 for a metal's p."}, "notes": ["Our DFT code projects the states on free atoms' orbitals, made orthogonal by Löwdin's method, and our own script averages over energy, so counts and shares are approximate.", "A shell's centre is the mean energy of the middle 80% of its filled states, over all its element's atoms, and its marks are the means around their 10% and 90% points. Its count includes its share of the bonds, so a formally empty shell has one too.", "Energies are from the Fermi level, and states are counted down to −12 eV, or −17 for Ga 4s, Ga 4p and C 2p. A shell may have gaps between its marks, so its centre is a mean and needn't be a level. Weight in a distant band can pull a mark far out, and the centre too.", "Densities of states are of both spins, and are converged to about 5%, except beside narrow peaks and in dips. Those at the Fermi level are averaged over about 0.1 eV, so beside a steep edge they take in its tail.", "The rest of the states lies in shells that aren't named, such as most elements' outer s, or in no orbital, as between the atoms. Most metals' empty p shells aren't projected on, so their neighbours' counts and shares take in part of that weight.", "The empty d shell of Sr is projected on for the shares, and not for the counts.", "The d shell of Sr is wide enough to take in part of the neighbours' states, so its weight at the Fermi level can be too high.", "The remaining notes are on the crystal's structure and ground state.", "r²SCAN puts the magnetic metals Cr, Fe and Co too low in energy beside many of their compounds, so one that has been made can seem unstable, most of all where that element is among its competing phases.", "r²SCAN can give a metal moments that are too large, or that the real one lacks, and can choose the wrong order."], "structure": {"cell": {"a": 4.164, "b": 6.083, "c": 9.455}, "sites": [["Sr", "4i", 0, 0, 0.3123], ["Co", "4g", 0, 0.2068, 0], ["Ga", "2b", 0, 0.5, 0.5], ["C", "2d", 0.5, 0, 0.5]], "relaxed_in": "r²SCAN", "starting_structure": "a calculated one, made by putting other elements into a structure from the Materials Project or the Crystallography Open Database and relaxing it with the learned potential PET-OMat"}, "values": {"filled_shells": {"Co 3d": {"electrons_per_atom": 7.9, "centre_eV": -1.94, "lower_mark_eV": -3.9, "upper_mark_eV": -0.6}, "Ga 4s": {"electrons_per_atom": 1.5, "centre_eV": -6.5, "lower_mark_eV": -7.3, "upper_mark_eV": -3.0}, "Ga 4p": {"electrons_per_atom": 2.8, "centre_eV": -2.08, "lower_mark_eV": -3.7, "upper_mark_eV": -0.6}, "C 2p": {"electrons_per_atom": 3.7, "centre_eV": -2.96, "lower_mark_eV": -4.4, "upper_mark_eV": -0.8}}, "states_at_the_fermi_level_per_eV_per_atom": 0.39, "mean_states_per_eV_per_atom_in_ranges_from_the_fermi_level": {"−1.5 to 0 eV": 0.98, "−0.3 to 0 eV": 0.42, "0 to 0.3 eV": 0.52, "0 to 1.5 eV": 0.53}, "shares_at_the_fermi_level_percent": {"Co 3d": 45, "Ga 4p": 18, "Sr 4d": 16, "C 2p": 10, "Ga 4s": 1, "the rest": 10}, "states_at_the_fermi_level_per_eV_per_atom_of_its_element": {"Sr 4d": 0.18, "Co 3d": 0.52, "Ga 4s": 0.018, "Ga 4p": 0.41, "C 2p": 0.24}}, "ground_state": {"method": "r²SCAN", "program": "our DFT code", "energy_above_hull_meV_per_atom": 93, "magnetic_order": "antiferromagnetic"}, "notes_on_the_results": {"notes": ["Within 1.5 eV of the Fermi level the density of states, per eV and atom and averaged over about 0.1 eV, is highest (1.58) at −1.35 eV. It stays above half of that from −2.03 to −0.78 eV, which reaches beyond those 1.5 eV. Within 1.5 eV of the Fermi level it is lowest (0.19) at +0.40 eV."]}, "run_times": {"this_property": ["Our DFT code, r²SCAN single point with density of states, 2 runs (12 atoms, 245 k-points, 1,440-point k-mesh for the density of states, spin-polarised): 1.9 to 3.4 min each on 16 vCPUs.", "Of these, the runs added for the analysis of the shells (methods run: r²SCAN) used 30 vCPU-minutes.", "Of these, the runs added for the analysis of the Fermi level (methods run: r²SCAN) used 54 vCPU-minutes.", "A calculation may also rest on runs that weren't added for it."]}}